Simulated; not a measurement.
{"formula": "Ag2Ga5", "space_group": "C2/m", "property": "relaxed structure and formation energy", "method": {"name": "r²SCAN", "program": "dft", "known_error": "On alloys and other crystals with few anions or none in our tests, it missed measured formation enthalpies by 0.05 eV per atom and volumes by 1.5% on average. Its competing phases and elements may have used any of our builds. Put on one zero, their energies agreed within 0.13 meV per atom in nine of ten, but about one magnetic run in fifty ended in another state."}, "notes": ["A learned potential took the relaxation's first steps, and DFT finished it. No distortion of lower symmetry was looked for, except any that an order of spins or orbitals brings, so the crystal may be unstable against one.", "The hull is built from a list of measured and predicted phases of these elements, in the same method. Most of those were relaxed by a learned potential and then loosely by DFT, which in a few left the potential's cell as it was.", "In our tests the cohesive energies of 22 transition metals missed by 0.4 eV per atom on average, and a compound carries its elements' errors in proportion.", "The states at the Fermi level are averaged over about 0.1 eV.", "A label such as Ga1 counts that element's sites, in the structure's order.", "The formation energy is relative to fcc Ag and α-Ga."], "values": {"formation_energy_eV_per_atom": 0.109, "energy_above_hull_meV_per_atom": 114, "cohesive_energy_eV_per_atom": 2.74, "band_gap_eV": 0.0, "states_at_fermi_level_per_eV_per_atom": 0.33, "unenhanced_sommerfeld_coefficient_mJ_per_K2_per_mol_of_atoms": 0.78, "density_g_per_cm3": 7.56, "volume_Å3_per_atom": 17.7, "magnetic_order": "none", "dimensions_of_bonding": 3, "is_polar": false, "nearest_neighbours_Å": {"Ga–Ga": 2.62, "Ag–Ga": 2.65}, "neighbours": {"Ag": "10 Ga at 2.65 to 3.04 Å and 1 Ag at 3.15 Å", "Ga1": "6 Ga (2 at 2.62 and 4 at 2.94 Å, the nearest two 180° apart) and 4 Ag at 2.95 Å", "Ga2": "5 Ag (1 at 2.65, 2 at 2.85 and 2 at 2.87 Å) and 5 Ga (1 at 2.69, 2 at 2.90 and 2 at 2.95 Å)", "Ga3": "7 Ga at 2.62 to 2.94 Å and 3 Ag (1 at 2.65 and 2 at 3.04 Å)"}, "lowest_mixture_of_other_formulas": [{"formula": "Ga", "share_of_atoms": 0.619}, {"formula": "Ag3Ga", "space_group": "R3", "share_of_atoms": 0.381, "formation_energy_eV_per_atom": -0.014, "structure_is_by_analogy": true}], "energy_above_that_mixture_meV_per_atom": 114}, "structure": {"cell": {"a": 8.748, "b": 3.946, "c": 7.192, "beta": 86.58}, "sites": [["Ag", "4i", 0.4358, 0, 0.3], ["Ga", "2a", 0, 0, 0], ["Ga", "4i", 0.1444, 0, 0.4244], ["Ga", "4i", 0.2843, 0, 0.8625]], "relaxed_in": "r²SCAN", "before_relaxation": {"source": "a calculated one from the Alexandria database", "space_group": "C2/m", "cell": {"a": 9.429, "b": 4.047, "c": 6.725, "beta": 98.36}, "sites": [["Ag", "4i", 0.4193, 0, 0.2931], ["Ga", "2a", 0, 0, 0], ["Ga", "4i", 0.1416, 0, 0.4258], ["Ga", "4i", 0.294, 0, 0.8659]]}}, "notes_on_the_results": {"notes": ["Another structure of this formula, one from Alexandria in space group C2/m too, with much the same sites but 2% smaller in volume, lies 11 meV per atom above the crystal.", "No moments survive from a start with parallel spins."]}, "run_times": {"relaxation_and_ground_state": ["The learned potential PET-MAD, first guess at the structure, which DFT may not use (7 atoms): 23 s on 4 vCPUs (Intel Xeon).", "r²SCAN single point, 3 runs (7 atoms): from 9 s (72 k-points, spin-polarised) to 16 s (288 k-points, spin-polarised, light settings) on 4 vCPUs (AMD EPYC), summing to 34 s.", "r²SCAN single point (7 atoms, 800 k-points): 9 s on 16 vCPUs (AMD EPYC).", "r²SCAN relaxation, 3 runs (7 atoms): from 15 s (320 k-points, 10 steps) to 18 s (800 k-points, 7 steps) on 16 vCPUs (AMD EPYC), summing to 49 s.", "r²SCAN single point with band energies (7 atoms, 360 k-points, bands at 533 k-points): 12 s on 16 vCPUs (AMD EPYC).", "Together these used 22 vCPU-minutes."]}}